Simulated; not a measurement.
{"formula": "ReH2Br6", "space_group": "P2_1/c", "property": "Bader charges", "method": {"name": "r²SCAN+rVV10, with Bader's analysis of the density", "program": "our DFT code", "known_error": "In our tests on over 100 crystals, our DFT code's and VASP's mean charges of an element differed by 0.01 e in the median, and by about 0.3 e at most, in perchlorates, where our DFT code's match a calculation with all the electrons."}, "notes": ["Sites are numbered by element in the order of the structure's list, and are given only where an element's atoms differ by 0.05 e or more.", "A Bader charge is not an oxidation state: in a salt it's usually smaller, and in an alloy it also counts how the atoms share the space.", "Our own script averages the atoms' charges, and gives any maximum of the density on a bond between two like atoms of a non-metal or metalloid to those atoms.", "The values leave out spin–orbit coupling.", "The remaining notes are on the crystal's structure and ground state.", "Without a U, the gap in r²SCAN+rVV10 of a compound with moments on an open d shell can be several times too narrow.", "With spin–orbit coupling a gap in r²SCAN+rVV10 is usually too narrow, so it needn't be nearer the real one than the gap without.", "The magnetic orders were compared without spin–orbit coupling, which is strong on Re, and can change which is lowest.", "r²SCAN+rVV10 can choose the wrong magnetic order, or give one to a crystal that really has none."], "values": {"mean_charges_e": {"Re": 1.45, "H": 0.28, "Br": -0.34}, "charges_of_unlike_sites_e": {"Br1": -0.41, "Br2": -0.31, "Br3": -0.28}, "mean_basin_volumes_Å3": {"Re": 15.1, "H": 3.6, "Br": 32.9}}, "structure": {"cell": {"a": 5.832, "b": 6.59, "c": 12.665, "beta": 115.61}, "sites": [["Re", "2a", 0, 0, 0], ["H", "4e", 0.4311, 0.2247, 0.9218], ["Br", "4e", 0.0622, 0.6621, 0.3395], ["Br", "4e", 0.2551, 0.1918, 0.4945], ["Br", "4e", 0.4012, 0.6641, 0.6532]], "relaxed_in": "r²SCAN+rVV10", "starting_structure": "a calculated one from the Alexandria database"}, "ground_state": {"method": "r²SCAN+rVV10", "program": "our DFT code", "energy_above_hull_meV_per_atom": 21, "magnetic_order": "antiferromagnetic"}, "run_times": {"this_property": ["Our DFT code, r²SCAN+rVV10 single point with Bader charges (36 atoms, 48 k-points, spin-polarised): 1.8 min on 16 vCPUs (Intel Xeon)."]}}